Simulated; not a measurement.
{"formula": "Sr2NiZrO6", "space_group": "Fm-3m", "property": "relaxed structure and formation energy", "method": {"name": "r²SCAN+U (U = 2.4 eV on Ni)", "program": "dft", "known_error": "On oxides and halides with a U in our tests, it missed measured formation enthalpies by 0.03 eV per atom and volumes by 1% on average. Its competing phases and elements may have used any of our builds. Put on one zero, their energies agreed within 0.13 meV per atom in nine of ten, but about one magnetic run in fifty ended in another state."}, "notes": ["A learned potential took the relaxation's first steps, and DFT finished it. No distortion of lower symmetry was looked for, except any that an order of spins or orbitals brings, so the crystal may be unstable against one.", "The hull is built from a list of measured and predicted phases of these elements, in the same method. Most of those were relaxed by a learned potential and then loosely by DFT, which in a few left the potential's cell as it was.", "The energies of the metals with a U, and of O₂, F₂ and Cl₂, each have a shift that is fitted to measured formation enthalpies.", "Our list of phases has no other structure of this formula, so none was compared.", "In a compound of low-spin Fe, Co or Ni without moments, the gap in r²SCAN+U can be too wide as well as too narrow."], "values": {"formation_energy_eV_per_atom": -2.722, "energy_above_hull_meV_per_atom": 53, "band_gap_eV": 1.09, "gap_is_direct": true, "least_direct_gap_eV": 1.09, "density_g_per_cm3": 5.8, "volume_Å3_per_atom": 12.07, "magnetic_order": "none", "dimensions_of_bonding": 3, "is_polar": false, "nearest_neighbours_Å": {"Ni–O": 1.87, "Zr–O": 2.06, "Sr–O": 2.77}, "neighbours": {"Sr": "12 O at 2.77 Å [SrO₁₂ cuboctahedron]", "Ni": "6 O at 1.87 Å [NiO₆ octahedron]", "Zr": "6 O at 2.06 Å [ZrO₆ octahedron]", "O": "1 Ni at 1.87 Å, 1 Zr at 2.06 Å (Ni–O–Zr 180°) and 4 Sr at 2.77 Å"}, "shortest_distances_of_other_pairs_Å": {"Sr–Ni": 3.4, "Sr–Zr": 3.4, "Sr–Sr": 3.92, "Ni–Zr": 3.92}, "lowest_mixture_of_other_formulas": [{"formula": "SrNiO3", "space_group": "Pnma", "share_of_atoms": 0.5, "formation_energy_eV_per_atom": -1.87, "structure_is_from": "our own calculations"}, {"formula": "SrZrO3", "space_group": "Pnma", "share_of_atoms": 0.5, "formation_energy_eV_per_atom": -3.681, "structure_is_from": "the Materials Project"}], "energy_above_that_mixture_meV_per_atom": 53}, "structure": {"cell": {"a": 7.844}, "sites": [["Sr", "8c", 0.25, 0.25, 0.25], ["Ni", "4a", 0, 0, 0], ["Zr", "4b", 0.5, 0.5, 0.5], ["O", "24e", 0.2379, 0, 0]], "relaxed_in": "r²SCAN+U (U = 2.4 eV on Ni)", "before_relaxation": {"source": "a calculated one from the Alexandria database", "space_group": "Fm-3m", "cell": {"a": 7.931}, "sites": [["Sr", "8c", 0.25, 0.25, 0.25], ["Ni", "4a", 0, 0, 0], ["Zr", "4b", 0.5, 0.5, 0.5], ["O", "24e", 0.2376, 0, 0]]}}, "notes_on_the_results": {"notes": ["Through its 12 O, Sr shares faces with 6 Sr, 4 Ni and 4 Zr, and corners with 12 Sr. Through its 6 O, Ni shares faces with 8 Sr, and corners with 6 Zr. Through its 6 O, Zr shares faces with 8 Sr, and corners with 6 Ni.", "The formation energy is relative to fcc Sr (ferromagnetic in r²SCAN, unlike the real metal; the moments lower that metal by about 8 meV per Sr atom), Ni's fitted energy, ω-Zr (not its usual form) and O₂'s fitted energy.", "No moments survive from a start with parallel spins.", "Occupations of the d shells' natural orbitals, out of 1 for each spin, with U = 2.4 eV on Ni: Ni, 1.00 × 3, 0.52 × 2 in both spins.", "The band gap is direct, at Γ. The conduction bands are as low at X, to within 0.01 eV."]}, "run_times": {"relaxation_and_ground_state": ["The learned potential PET-OMat, first guess at the structure, which DFT may not use (10 atoms): 10 s on 4 vCPUs (AMD EPYC).", "r²SCAN+U single point, 3 runs (10 atoms): from 7 s to 9 s (both of those: 4×4×4 k-mesh, spin-polarised) on 4 vCPUs (AMD EPYC), summing to 23 s.", "r²SCAN+U relaxation (10 atoms, 4×4×4 k-mesh, 5 steps): 7 s on 4 vCPUs (AMD EPYC).", "r²SCAN+U single point with band energies, 2 runs (10 atoms, 7×7×7 k-mesh): 8 s (bands at 6 k-points) and 9 s (bands at 33 k-points) on 4 vCPUs (AMD EPYC).", "Together these used 3.8 vCPU-minutes."]}}